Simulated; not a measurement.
{"subject": "A step of wet etching: the Al–N bond of AlCl₂(H₂O)–NHAl(OH)₂(H₂O), attacked in water by H₃O⁺ (hydrolysis), with 3 further water molecules", "context": "The cluster is a free molecule that stands for one site of AlN, with no lattice to hold it. A metal starts with at most four neighbours here, fewer than it has in many solids, and so may react far more easily than its film. Its levels include its uptake of water, which is taken to be fast, so they aren't like for like with a nonmetal's. It can take up only the case's own few waters, which it shares with any second metal, so it may still have too few. The etchant is met in acid baths. Clusters and etchants are crossed systematically, so this needn't be a workable etch, and one step's rate isn't a film's etch rate.", "cluster_smiles": "[OH][Al]([OH])(<-[OH2])[NH:2][Al:1](<-[OH2])([Cl])[Cl]", "etchant_smiles": "[OH3+:3]", "numbered_atoms": "1 is the centre, 2 leaves it, and 3 or an atom like it attacks. Protons on N, O, S and halogens are free to move, so the names are of the starting forms.", "total_charge": 1, "method": {"search": "A learned potential (OrbMol-v2), with a correction for the solvent that we fitted to DFT, searched at random for the complexes, intermediates and saddles, with protons passing directly or by way of the other molecules. It kept only paths on which the named etchant breaks the named bond, though a water may bind the centre too, and which leave the cluster's other bonds whole. So an attack by another of the molecules, on another bond or on a capping group may be faster. It also left out structures with a further bridge to a metal, which can be much lower. Most of that search ran on a quicker network that we taught to copy the potential, which then refined the lowest. A second search tried more of the waters on each metal, and other ways of sharing them and their protons, at the minima and saddles of the likelier paths, and a third did so again at those that then seemed to decide the barrier. DFT converged those that seemed clearly lower, and ωB97M-V chose among them. B3LYP-D4 binds each of a metal's ligands about 10 kJ/mol more weakly than ωB97M-V. That, and its liking for H₃O⁺, were then allowed for in choosing those forms, the paths and the side wells. All structures are closed shells, so no path by way of radicals, or of the solid's own electrons and holes, was searched.", "structures_and_vibrations": "B3LYP-D4 in PySCF, in a C-PCM continuum of water with SMD's radii (but at least 2 Å for metals), then converged the lowest candidates, followed each saddle downhill to both its ends by relaxations in short steps, and gave the vibrations, by differences of its forces. Its basis is def2-SVP on H to F, and def2-TZVP on heavier atoms without the main groups' f functions, with diffuse functions on N, chalcogens and halogens. Every structure, vibration and energy here is from DFT or beyond. ", "energies": "Final energies are single points by PySCF, in the def2-TZVPD basis with density fitting, in SMD's continuum of water at 25 °C, with SMD18's radii for Br and I and at least 2 Å for each metal. Elements past Kr have def2's scalar-relativistic core potentials, and there is no other relativity, no spin–orbit coupling and no counterpoise correction. The second continuum is C-PCM, with 1.2 times the van der Waals radii (1.32 Å for H, and at least 2.4 Å for metals) and no surface tensions. The values in a vacuum are on the same structures. There most ions with two or more negative charges don't bind their last electrons, which only the basis holds in. CCSD(T) is a composite estimate of its basis limit in a vacuum, with ωB97M-V's solvation energy added: Hartree–Fock in quadruple zeta, MP2's correlation extrapolated from triple and quadruple zeta (both by PySCF), and Psi4's DLPNO-CCSD(T) less its local MP2 in triple zeta, with its normal cut-offs, but for a tight one on pairs and looser ones on triples. The bases are jun-cc-pV(n+d)Z for H, B to F and Al to Cl, cc-pwCVnZ for the d block, and aug-cc-pwCVnZ less its highest diffuse shell for the heavier p block, with core potentials from Cu on. The d block's outer cores and the heavier p block's d shells are correlated, and other cores are frozen. On 14 small reactions of ours, the local approximation was 0.014 eV (0.6% of their mean size) from canonical CCSD(T) on average, and at most 0.04 eV (3%), and bound every complex a little too weakly.", "charges_and_bond_orders": "Charges, Wiberg's bond orders (both in intrinsic atomic orbitals) and frontier levels are ωB97M-V's in SMD. Atoms are numbered by their lines in that point's own structure, and angles are in degrees.", "free_energies": "A free energy adds to each method's energy the zero-point and thermal terms of a rigid rotor and harmonic oscillator, with Grimme's free-rotor entropy for soft modes, at 1 mol/L. Each state is the lowest arrangement that was found for it, with no symmetry number or entropy of conformers, so values are for one bond. Changes of conformer and of hydrogen bonds, the moves of protons away from an intermediate's centre or within the reactants' and products' complexes, and a metal's uptake of water are all taken to be fast.", "barriers_and_rates": "The barrier is the largest rise in free energy along the path, from the separate reactants, their complex, or any intermediate that is reached before that rise's top. B3LYP-D4, with estimated thermal terms, judges which minima off the path are so reached. But where such a minimum seemed deep enough to raise the barrier, and its way in lay within about 30 kJ/mol of that top, ωB97M-V at 25 °C settles it for all methods. Every method's barrier is along the path that is lowest by ωB97M-V, which needn't be its own lowest. Rates are Eyring's, with no tunnelling or recrossing. The continuum is that of pure water at 25 °C at every temperature, which is a rough stand-in for a hot or concentrated bath, and its own entropy is counted in the energy. Bringing molecules together costs a gas's entropy here, so a barrier from the separate reactants probably grows too fast with temperature, by roughly 15 kJ/mol in 100 K, and these rates give no reliable activation energy."}, "known_errors": "These calculations missed their check against measurements, in every method. On 31 measured rates of molecules in water, ωB97M-V's barriers are 13 kJ/mol (17%) off on average, which is over a hundredfold in rate. It orders 49 of 53 clearly different pairs of molecules' rates rightly, but its differences are about as far off as the measured ones are large. Against 19 etch rates of Si, Ge and their compounds, each taken as one site's barrier, it's 27 kJ/mol (30%) off, and orders only 16 of 21 clear pairs rightly, so it doesn't predict selectivities. Its 22 activation energies are 30 kJ/mol (51%) too low on average. No molecule tested an oxidation, fluoride's attack on Si, or any bond of Si or Ge but Si–O, and nothing tested HfO₂, ZrO₂, a low-k film or any III–V compound but AlN. For metals, ωB97M-V's barriers are 15 kJ/mol (29%) too low on average for eight exchanges on dissolved Al and Ga. Against nine etch rates of metals' oxides they are 44 (54%) too low, and order only 8 of 14 clear pairs rightly. Water's own path also runs in such a bath, so a barrier above water's doesn't mean that this etchant slows the step. In our own tests, three new searches in place of the one, with an earlier and less thorough way of following them up, moved 102 barriers by 4 kJ/mol (6%) on average, 13 of them by over 10, and by at most 26. Converging and vibrating the structures again in a triple-zeta basis on every atom moved 21 smaller cases' barriers by 1.2 kJ/mol (1.4%) on average, and by at most 4. The forces leave out the grid's response. Adding it, on a finer grid, moved 34 structures' free energies by 0.3 kJ/mol on average (0.4% of a typical barrier), and by at most 3.", "separate_reactants": {"about": "The zero of every level is the cluster alone at 1 mol/L, and the etchant together with its waters at 1 mol/L, each in the continuum. The cluster's form has NH₂(Al)(Al) and OH(Al) in place of the named form's NH(Al)(Al) and OH₂(Al), since none was found that is clearly lower by ωB97M-V. Its metal has taken up no more water there, so the other levels include any that it then binds.", "cluster": {"centre": "Al6", "centre's_charge": 1.25, "centre's_neighbours": [{"atoms": "Al6–N5", "group": "NH₂(Al), which leaves", "length_ang": 1.907, "bond_order": 0.47, "charge": -1.07, "hydrogen_bonds_accepted": 0}, {"atoms": "Al6–O7", "group": "OH", "length_ang": 1.756, "bond_order": 0.56, "charge": -0.91, "hydrogen_bonds_accepted": 1, "angle_from_the_leaving_atom": 103}, {"atoms": "Al6–Cl8", "group": "Cl", "length_ang": 2.163, "bond_order": 0.81, "charge": -0.47, "hydrogen_bonds_accepted": 0, "angle_from_the_leaving_atom": 110}, {"atoms": "Al6–Cl9", "group": "Cl", "length_ang": 2.163, "bond_order": 0.79, "charge": -0.47, "hydrogen_bonds_accepted": 0, "angle_from_the_leaving_atom": 108}], "highest_filled_eV": -10.678, "lowest_empty_eV": 0.394}, "etchant_with_its_waters": {"molecules": "H₃O⁺ + 3 H₂O", "highest_filled_eV": -12.24, "imaginary_modes_counted_as_real_per_cm": ["30i"]}}, "mechanism": "hydrolysis, in which the metal's uptake of water isn't counted as a step of its own", "lowest_path_found": [{"point": "the reactants' complex", "molecules": "Al₂H₁₀NO₅Cl₂⁺ + 3 H₂O", "free_energy_at_25_C_kJ_per_mol": {"PBE0-D3(BJ)": -17.5, "r²SCAN-D4": -21.5, "LC-ωPBE-D3(BJ)": -15.8, "ωB97M-V in C-PCM": -17.7}, "energy_without_thermal_terms_by_ωB97M-V_kJ_per_mol": -105.8, "centre": "Al6", "centre's_charge": 1.24, "centre's_neighbours": [{"atoms": "Al6–N5", "group": "NH₂(Al), which leaves", "length_ang": 1.901, "bond_order": 0.48, "charge": -1.06, "hydrogen_bonds_accepted": 0}, {"atoms": "Al6–Cl8", "group": "Cl", "length_ang": 2.175, "bond_order": 0.76, "charge": -0.45, "hydrogen_bonds_accepted": 1, "angle_from_the_leaving_atom": 108}, {"atoms": "Al6–Cl9", "group": "Cl", "length_ang": 2.16, "bond_order": 0.82, "charge": -0.46, "hydrogen_bonds_accepted": 0, "angle_from_the_leaving_atom": 110}, {"atoms": "Al6–O12", "group": "OH", "length_ang": 1.758, "bond_order": 0.56, "charge": -0.91, "hydrogen_bonds_accepted": 2, "angle_from_the_leaving_atom": 105}]}, {"point": "saddle 1", "what": "Between the two ends of its descents, Al6–N5 breaks.", "unstable_mode_per_cm": "127i", "that_mode_mostly_changes": ["N5–Al6"], "free_energy_at_25_C_kJ_per_mol": {"ωB97M-V": 21.3, "PBE0-D3(BJ)": 37.8, "r²SCAN-D4": 24.0, "LC-ωPBE-D3(BJ)": 33.0, "ωB97M-V in C-PCM": 4.8}, "energy_without_thermal_terms_by_ωB97M-V_kJ_per_mol": -54.3, "centre": "Al6", "centre's_charge": 1.23, "centre's_neighbours": [{"atoms": "Al6–N5", "group": "NH₂(Al), which leaves", "length_ang": 3.254, "bond_order": 0.07, "charge": -1.1, "hydrogen_bonds_accepted": 0}, {"atoms": "Al6–O7", "group": "OH", "length_ang": 1.762, "bond_order": 0.56, "charge": -0.91, "hydrogen_bonds_accepted": 1, "angle_from_the_leaving_atom": 73}, {"atoms": "Al6–Cl8", "group": "Cl", "length_ang": 2.204, "bond_order": 0.74, "charge": -0.51, "hydrogen_bonds_accepted": 0, "angle_from_the_leaving_atom": 176}, {"atoms": "Al6–Cl9", "group": "Cl", "length_ang": 2.179, "bond_order": 0.76, "charge": -0.49, "hydrogen_bonds_accepted": 0, "angle_from_the_leaving_atom": 78}, {"atoms": "Al6–O13", "group": "OH", "length_ang": 1.763, "bond_order": 0.56, "charge": -0.92, "hydrogen_bonds_accepted": 1, "angle_from_the_leaving_atom": 72}]}, {"point": "the products' complex", "molecules": "AlH₁₂NO₅²⁺ + AlH₂O₂Cl₂⁻ + H₂O", "free_energy_at_25_C_kJ_per_mol": {"ωB97M-V": -86.2, "PBE0-D3(BJ)": -75.4, "r²SCAN-D4": -89.8, "LC-ωPBE-D3(BJ)": -79.5, "ωB97M-V in C-PCM": -91.0}, "energy_without_thermal_terms_by_ωB97M-V_kJ_per_mol": -175.8, "centre": "Al6", "centre's_charge": 1.25, "centre's_neighbours": [{"atoms": "Al6–N5", "group": "NH₃(Al), which leaves", "length_ang": 5.905, "bond_order": 0, "charge": -0.81, "hydrogen_bonds_accepted": 0}, {"atoms": "Al6–O7", "group": "OH", "length_ang": 1.764, "bond_order": 0.54, "charge": -0.89, "hydrogen_bonds_accepted": 2}, {"atoms": "Al6–Cl8", "group": "Cl", "length_ang": 2.172, "bond_order": 0.78, "charge": -0.48, "hydrogen_bonds_accepted": 0}, {"atoms": "Al6–Cl9", "group": "Cl", "length_ang": 2.172, "bond_order": 0.79, "charge": -0.48, "hydrogen_bonds_accepted": 0}, {"atoms": "Al6–O13", "group": "OH", "length_ang": 1.765, "bond_order": 0.54, "charge": -0.9, "hydrogen_bonds_accepted": 2}]}], "barrier": {"at_25_C_kJ_per_mol": {"ωB97M-V": 40.4, "PBE0-D3(BJ)": 55.2, "r²SCAN-D4": 45.5, "LC-ωPBE-D3(BJ)": 48.8, "ωB97M-V in C-PCM": 22.5}, "range_over_the_methods_kJ_per_mol": 32.7, "that_range_as_percent_of_ωB97M-V's_barrier": 81, "by_ωB97M-V_it_runs": "from the reactants' complex to saddle 1", "its_parts_by_ωB97M-V_kJ_per_mol": {"energy_in_a_vacuum": 132.0, "the_continuum": -80.5, "zero_point_energy": -9.3, "thermal_enthalpy": 2.0, "minus_T_times_entropy": -3.8}, "the_same_rise_by_the_structures'_B3LYP-D4_kJ_per_mol": 60.9}, "rates": [{"celsius": 25, "barrier_by_ωB97M-V_kJ_per_mol": 40.4, "log10_of_the_rate_per_second_with_1_mol_per_L_of_etchant": {"ωB97M-V": 5.7, "PBE0-D3(BJ)": 3.1, "r²SCAN-D4": 4.8, "LC-ωPBE-D3(BJ)": 4.2, "ωB97M-V in C-PCM": 8.9}}, {"celsius": 80, "barrier_by_ωB97M-V_kJ_per_mol": 39.5, "log10_of_the_rate_per_second_with_1_mol_per_L_of_etchant": {"ωB97M-V": 7.0, "PBE0-D3(BJ)": 4.8, "r²SCAN-D4": 6.3, "LC-ωPBE-D3(BJ)": 5.8, "ωB97M-V in C-PCM": 9.7}}, {"celsius": 160, "barrier_by_ωB97M-V_kJ_per_mol": 48.6, "log10_of_the_rate_per_second_with_1_mol_per_L_of_etchant": {"ωB97M-V": 7.1, "PBE0-D3(BJ)": 5.1, "r²SCAN-D4": 6.8, "LC-ωPBE-D3(BJ)": 5.7, "ωB97M-V in C-PCM": 9.1}}], "net_reaction": {"about": "That bond's reaction with the neutral reagent, between separate molecules in the continuum with no explicit water, each at 1 mol/L but for water, which is pure. The form of [OH][Al]([OH])(<-[OH2])[NH][Al](<-[OH2])([Cl])[Cl] that is used has NH₂(Al)(Al) and OH(Al) in place of the named form's NH(Al)(Al) and OH₂(Al), since none was found that is clearly lower by ωB97M-V. The form of [NH2][Al]([OH])([OH])<-[OH2] that is used has NH₃(Al) and OH(Al) in place of the named form's NH₂(Al) and OH₂(Al), since none was found that is clearly lower by ωB97M-V. Against eight measured equilibria, ωB97M-V's net reactions are 28 kJ/mol (109%) too favourable for the four in which HF replaces a borate's OH, and 6 (47%) off on average for the rest.", "smiles": "O + [OH][Al]([OH])(<-[OH2])[NH][Al](<-[OH2])([Cl])[Cl] >> [NH2][Al]([OH])([OH])<-[OH2] + [OH][Al](<-[OH2])([Cl])[Cl]", "free_energy_at_25_C_kJ_per_mol": {"ωB97M-V": -27.9, "PBE0-D3(BJ)": -20.1, "r²SCAN-D4": -25.6, "LC-ωPBE-D3(BJ)": -22.8, "CCSD(T)": -30.3, "ωB97M-V in C-PCM": -21.4}, "energy_without_thermal_terms_by_ωB97M-V_kJ_per_mol": -2.8}, "starts_in_the_search": 11034, "series": ["MCl₂(H₂O)–NHM(OH)₂(H₂O), in which what changes is the element M", "AlCl₂(H₂O)–NHAl(OH)₂(H₂O) with each etchant"], "structures_ang": {"the separate cluster": ["O -1.028 2.633 0.180", "Al -0.189 1.245 -0.426", "O 0.377 1.184 -2.060", "O 1.226 1.068 0.761", "N -1.105 -0.417 -0.158", "Al -0.098 -1.999 0.186", "O 1.211 -1.407 1.197", "Cl -1.338 -3.459 1.192", "Cl 0.607 -2.786 -1.702", "H -1.687 3.067 -0.378", "H 0.851 1.942 -2.426", "H -1.715 -0.580 -0.970", "H 1.270 1.646 1.541", "H -1.755 -0.280 0.627", "H 1.995 -1.943 1.383", "H 1.378 0.087 1.054"], "the reactants' complex": ["O 1.434 1.796 -0.607", "Al 0.660 0.167 -1.309", "O 1.702 0.312 -2.705", "O 1.204 -0.772 0.171", "N -1.116 0.921 -1.123", "Al -2.431 0.092 -0.029", "O -0.219 -1.453 -1.998", "Cl -1.970 0.547 2.047", "Cl -4.397 0.845 -0.514", "O 0.642 2.513 1.813", "O 2.367 0.381 2.212", "O -2.271 -1.628 -0.358", "O -0.223 -2.753 1.071", "H 1.162 2.138 0.294", "H 1.626 -0.362 -3.392", "H 1.662 -0.339 0.960", "H 0.703 -1.587 0.503", "H -1.512 0.951 -2.073", "H 0.326 -2.240 -2.161", "H -1.026 -1.742 -1.482", "H -0.255 2.154 1.953", "H -1.038 1.908 -0.854", "H 0.608 3.442 2.088", "H 2.247 -0.109 3.040", "H 1.827 1.196 2.307", "H 2.395 1.907 -0.685", "H -3.057 -2.178 -0.490", "H 0.007 -3.619 0.700", "H -1.059 -2.486 0.618"], "saddle 1": ["O -0.333 1.362 -0.670", "Al -0.129 -0.115 0.564", "O 1.777 -0.124 0.297", "O 0.221 1.236 1.958", "N -0.421 -1.451 -0.655", "Al 1.200 -0.679 -3.368", "O 2.387 -0.828 -2.074", "Cl 2.325 -0.036 -5.152", "Cl 0.295 -2.591 -3.889", "O 0.083 -1.351 2.125", "O -2.007 1.325 3.456", "O -2.037 0.087 1.056", "O -0.005 0.573 -3.074", "H -0.229 1.086 -1.654", "H 2.069 -0.385 -0.651", "H -0.488 1.393 2.635", "H 0.516 2.108 1.650", "H -1.222 -1.499 -1.277", "H -1.135 1.901 -0.600", "H 3.320 -0.719 -2.306", "H 0.038 -2.357 -0.648", "H 0.023 -2.296 1.908", "H 0.857 -1.248 2.704", "H 2.333 0.610 0.598", "H -2.484 2.154 3.621", "H -2.257 0.468 1.943", "H -2.561 -0.723 0.948", "H -0.084 1.277 -3.733", "H -2.054 0.824 4.287"], "the products' complex": ["O 0.387 -0.416 3.005", "Al -0.188 -0.605 1.326", "O -0.665 -0.935 -0.520", "O -0.037 1.286 0.894", "N -2.149 -0.377 1.731", "Al 1.765 1.069 -2.448", "O 0.544 1.981 -1.559", "Cl 3.749 1.859 -2.052", "Cl 1.373 1.126 -4.583", "O -0.439 -2.569 1.543", "O 1.667 -0.932 0.774", "O -2.003 0.940 -1.806", "O 1.620 -0.579 -1.834", "H -0.256 -0.207 3.692", "H -1.307 -0.291 -0.944", "H 0.222 1.577 -0.039", "H 0.501 1.798 1.518", "H -2.434 -0.942 2.537", "H -2.774 -0.647 0.964", "H 0.564 2.946 -1.637", "H -2.381 0.593 1.963", "H -0.412 -3.134 0.753", "H 0.111 -3.001 2.217", "H 2.338 -0.446 1.281", "H 1.861 -0.791 -0.197", "H -1.163 1.459 -1.812", "H -2.628 1.470 -1.288", "H 0.115 -0.929 -1.141", "H 2.020 -1.303 -2.337"]}, "run_times": ["search by a learned potential (OrbMol-v2) plus a model of solvation (29 atoms): 619 s on 32 vCPUs (AMD EPYC).", "convergence of saddles, with the descents to their ends, by B3LYP-D4 in C-PCM water, in PySCF, 2 runs (29 atoms): 333 to 1,188 s each on 16 vCPUs (Intel Xeon).", "relaxation of the lowest candidates by B3LYP-D4 in C-PCM water, in PySCF, 4 runs (29 atoms): 68 to 907 s each on 16 vCPUs (AMD EPYC, Intel Xeon).", "search by a learned potential (OrbMol-v2) plus a model of solvation, 10 runs (11 to 29 atoms): 48 to 1,029 s each on 16 vCPUs (AMD EPYC, Intel Xeon).", "vibrations by B3LYP-D4 in C-PCM water, in PySCF, 3 runs (29 atoms): 787 to 972 s each on 32 vCPUs (AMD EPYC, Intel Xeon).", "def2-TZVPD single points in PySCF, in four functionals in SMD water, and in ωB97M-V also in C-PCM and a vacuum, 3 runs (29 atoms): 643 to 820 s each on 8 vCPUs (AMD EPYC, Intel Xeon).", "relaxation of the lowest candidates by B3LYP-D4 in C-PCM water, in PySCF (16 atoms): 231 s on 8 vCPUs (AMD EPYC).", "vibrations by B3LYP-D4 in C-PCM water, in PySCF (16 atoms): 343 s on 16 vCPUs (AMD EPYC).", "relaxation of the lowest candidates by B3LYP-D4 in C-PCM water, in PySCF, 4 runs (3 to 13 atoms): 17 to 121 s each on 4 vCPUs (AMD EPYC).", "vibrations by B3LYP-D4 in C-PCM water, in PySCF, 4 runs (3 to 13 atoms): 7 to 149 s each on 4 vCPUs (AMD EPYC, Intel Xeon).", "search by a learned potential (OrbMol-v2) plus a model of solvation, 2 runs (3 to 8 atoms): 10 to 163 s each on 4 vCPUs (AMD EPYC).", "def2-TZVPD single points in PySCF, in four functionals in SMD water, and in ωB97M-V also in C-PCM and a vacuum, 5 runs (3 to 16 atoms): 18 to 357 s each on 4 vCPUs (AMD EPYC)."]}